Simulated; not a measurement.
{"formula": "NaSrAs", "space_group": "Pnma", "property": "refractive index and optical absorption", "method": {"name": "r²SCAN+rVV10 by independent particles, moved to HSE06's gap, without excitons, local fields, phonons or spin–orbit coupling", "program": "dft", "known_error": "In our tests on 54 crystals with direct gaps over 1.2 eV, it missed the refractive index measured below the gap by 3% on average, while Abbe numbers were about a quarter too high, and absorption near the edge was often only half the measured."}, "notes": ["The onsets share the error of HSE06's gap. In our tests on 150 semiconductors to which it gave 1 to 4 eV, HSE06 missed the measured gap by 0.3 eV on average, and was up to about 1 eV too narrow in ionic ones.", "The remaining notes are on the crystal's structure and ground state.", "The gap in r²SCAN+rVV10 is typically 20 to 30% too narrow, by our tests."], "caution": "Some of these results are doubtful; see the notes after them.", "values": {"refractive_index_at_long_wavelengths": 2.74, "electronic_permittivity": 7.52, "refractive_index_at_589_nm": 3.43, "refractive_index_at_589_nm_by_polarisation": {"along a": 3.26, "along b": 3.5, "along c": 3.51}, "birefringence_at_long_wavelengths": 0.072, "birefringence_at_589_nm": 0.248, "abbe_number": null, "onset_of_direct_absorption_at_1_per_μm_eV": 1.81, "onset_above_band_gap_eV": 0.11, "onset_of_direct_absorption_at_10_per_μm_eV": 2.4, "direct_absorption_at_589_nm_per_μm": 3.1, "efficiency_of_an_ideal_solar_cell_0.5_μm_thick_by_direct_absorption_percent": 24.6}, "structure": {"cell": {"a": 7.79, "b": 4.584, "c": 9.001}, "sites": [["Na", "4c", 0.1369, 0.25, 0.0614], ["Sr", "4c", 0.0353, 0.25, 0.6822], ["As", "4c", 0.2501, 0.25, 0.38]], "relaxed_in": "r²SCAN+rVV10", "starting_structure": "a guess, made by putting other elements into another crystal's structure, and relaxing or resizing it with learned potentials"}, "ground_state": {"method": "r²SCAN+rVV10", "program": "dft", "energy_above_hull_meV_per_atom": 8, "magnetic_order": "none"}, "notes_on_the_results": {"notes": ["Every transition is moved up by 0.11 eV, which makes the least direct gap 1.70 eV, as in HSE06. That is also its band gap.", "The transition across r²SCAN+rVV10's least direct gap, at Γ, is allowed: its Kane energy 2|p|²/m is 2.54 eV, as a mean over polarisations (0.00 along a, 7.6 along b and 0.00 along c). Another strong transition lies only 0.05 eV higher, and isn't counted.", "Some polarisation reaches 1 per μm at 1.74 eV, and at 2.05 eV all of them do, a spread of 0.31 eV. By axis, it is first reached at 1.78 eV along a, 1.74 eV along b and 2.05 eV along c.", "Up to 9 eV, the mean ε₂, smoothed by 0.1 eV, has a peak of 14 at 3.6 eV.", "Light of 589 nm lies above the direct gap, so the index there is the real part of a complex one, which we haven't tested and which can change fast with the wavelength. The mean index rises by 0.5642 from 656 to 486 nm, for an Abbe number of 4.3, which doesn't count, since the crystal absorbs at or near those wavelengths.", "Sunlight (AM1.5G) offers 22.6 mA/cm² above the band gap of 1.70 eV, of which a film 500 nm thick on a mirror, with no reflection at its front, absorbs 19.2. With only the radiative loss of a perfect absorber with that gap, a film's efficiency would be 24.6%.", "Spin–orbit coupling, which is left out, narrows the band gap by 0.06 eV, and may move the onsets by as much.", "The remaining notes are on the crystal's structure and ground state.", "The crystal lies 8 meV per atom above another structure of this formula, a measured one (COD 8104016) in space group P-62m."]}, "run_times": {"this_property": ["HSE06 single point with band energies (12 atoms, 45 k-points, bands at 5 k-points): 30 s on 16 vCPUs (Intel Xeon).", "r²SCAN+rVV10 single point with independent-particle optics (12 atoms, 54 k-points, 146 bands, k·p interpolation between the k-points): 2.8 min on 4 vCPUs (Intel Xeon).", "r²SCAN+rVV10 single point with independent-particle optics (12 atoms, 54 k-points, 1 k-point for the optics, 42 empty bands): 73 s on 4 vCPUs (Intel Xeon).", "Together these used 24 vCPU-minutes."]}}